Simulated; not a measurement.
{"formula": "Sr4CrTaO8", "space_group": "Cmmm", "property": "infrared spectrum", "method": {"name": "r²SCAN+U (U = 1 eV on Cr), from the harmonic vibrations at Γ and the Born charges, with those charges from Berry phases, and with the electronic permittivity in HSE06", "program": "dft", "known_error": "In our tests of r²SCAN on 200 measured infrared and Raman lines of 41 crystals, half of the frequencies were within 1.6% and nine in ten within 7%, soft ones worst, but no intensity was compared with a measurement; none of those tests was on a magnet."}, "notes": ["In our tests HSE06's electronic permittivity was 5% below the measured one in MnO, and 7 to 25% below PBEsol+U's in four oxides.", "By symmetry, the optical modes are 6Ag + 5B1g + 2B2g + 5B3g, seen in Raman spectra alone; 7B1u + 6B2u + 7B3u, seen in infrared spectra alone; and Au, seen in neither.", "Only a few kinds of bond are examined in naming a mode's motion, so it may also stretch others.", "The magnetic order has less symmetry than the atoms, and the modes are averaged over its domains, so any splitting that it causes is left out.", "The lines are at their harmonic, transverse frequencies. Stability away from Γ wasn't calculated. Intensities are areas, averaged over directions and for a mole of the formula as it's written. A relative one has the largest as 100, and is null where symmetry forbids the line. Brackets give the direction of the field that is absorbed. Only the main shares of the kinetic energy are given.", "The values leave out spin–orbit coupling.", "The remaining notes are on the crystal's structure and ground state.", "In our tests on oxides, the gap in r²SCAN with a U missed measured ones by 0.5 eV on average, and was about as often too wide as too narrow.", "r²SCAN+U can choose the wrong magnetic order, or give one to a crystal that really has none."], "structure": {"cell": {"a": 5.545, "b": 12.671, "c": 5.537}, "sites": [["Sr", "4i", 0, 0.3515, 0], ["Sr", "4j", 0, 0.145, 0.5], ["Cr", "2a", 0, 0, 0], ["Ta", "2c", 0.5, 0, 0.5], ["O", "4i", 0, 0.1602, 0], ["O", "4j", 0, 0.3404, 0.5], ["O", "8o", 0.2501, 0, 0.2513]], "relaxed_in": "r²SCAN+U (U = 1 eV on Cr)", "starting_structure": "a guess, made by putting other elements into another crystal's structure, and relaxing or resizing it with learned potentials"}, "values": {"infrared_active_lines": 20, "strongest_line_cm-1": 387, "its_intensity_km_per_mol": 2656, "total_intensity_km_per_mol": 13101, "highest_polar_longitudinal_frequency_cm-1": 769, "lines": [{"frequency_cm-1": 70, "symmetry": "B3g", "relative_intensity": null, "raman_active": true, "kinetic_energy": "Sr 50%, O 50%"}, {"frequency_cm-1": 93, "symmetry": "B1g", "relative_intensity": null, "raman_active": true, "kinetic_energy": "Sr 77%, O 23%"}, {"frequency_cm-1": 97, "symmetry": "B3u (∥ a)", "relative_intensity": 1, "raman_active": false, "kinetic_energy": "Sr 85%"}, {"frequency_cm-1": 108, "symmetry": "B2g", "relative_intensity": null, "raman_active": true, "kinetic_energy": "O 100%"}, {"frequency_cm-1": 110, "symmetry": "B1u (∥ c)", "relative_intensity": 5, "raman_active": false, "kinetic_energy": "Sr 75%, Ta 16%"}, {"frequency_cm-1": 116, "symmetry": "B3g", "relative_intensity": null, "raman_active": true, "kinetic_energy": "Sr 78%, O 22%"}, {"frequency_cm-1": 119, "symmetry": "B1g", "relative_intensity": null, "raman_active": true, "kinetic_energy": "Sr 83%, O 17%"}, {"frequency_cm-1": 139, "symmetry": "B2u (∥ b)", "relative_intensity": 0, "raman_active": false, "kinetic_energy": "Sr 87%"}, {"frequency_cm-1": 143, "symmetry": "B3u (∥ a)", "relative_intensity": 26, "raman_active": false, "kinetic_energy": "Sr 58%, O 27%"}, {"frequency_cm-1": 144, "symmetry": "B3g", "relative_intensity": null, "raman_active": true, "kinetic_energy": "Sr 71%, O 29%"}, {"frequency_cm-1": 147, "symmetry": "B1u (∥ c)", "relative_intensity": 19, "raman_active": false, "kinetic_energy": "Sr 65%, O 22%"}, {"frequency_cm-1": 167, "symmetry": "Ag", "relative_intensity": null, "raman_active": true, "kinetic_energy": "Sr 100%"}, {"frequency_cm-1": 181, "symmetry": "B2u (∥ b)", "relative_intensity": 7, "raman_active": false, "kinetic_energy": "Sr 52%, Ta 38%"}, {"frequency_cm-1": 204, "symmetry": "B1g", "relative_intensity": null, "raman_active": true, "kinetic_energy": "O 64%, Sr 36%"}, {"frequency_cm-1": 206, "symmetry": "Ag", "relative_intensity": null, "raman_active": true, "kinetic_energy": "Sr 100%"}, {"frequency_cm-1": 210, "symmetry": "B3u (∥ a)", "relative_intensity": 12, "raman_active": false, "kinetic_energy": "O 75%, Ta 19%"}, {"frequency_cm-1": 223, "symmetry": "B1u (∥ c)", "relative_intensity": 24, "raman_active": false, "kinetic_energy": "O 72%, Ta 26%"}, {"frequency_cm-1": 235, "symmetry": "B2u (∥ b)", "relative_intensity": 20, "raman_active": false, "kinetic_energy": "Cr 45%, O 25%, Ta 20%"}, {"frequency_cm-1": 238, "symmetry": "B3u (∥ a)", "relative_intensity": 9, "raman_active": false, "kinetic_energy": "O 83%"}, {"frequency_cm-1": 257, "symmetry": "B3g", "relative_intensity": null, "raman_active": true, "kinetic_energy": "O 99%"}, {"frequency_cm-1": 259, "symmetry": "B1g", "relative_intensity": null, "raman_active": true, "kinetic_energy": "O 98%"}, {"frequency_cm-1": 263, "symmetry": "B1u (∥ c)", "relative_intensity": 0, "raman_active": false, "kinetic_energy": "O 77%, Cr 17%"}, {"frequency_cm-1": 314, "symmetry": "Au", "relative_intensity": null, "raman_active": false, "kinetic_energy": "O 100%"}, {"frequency_cm-1": 323, "symmetry": "B3u (∥ a)", "relative_intensity": 38, "raman_active": false, "kinetic_energy": "O 79%, Ta 19%"}, {"frequency_cm-1": 335, "symmetry": "B1u (∥ c)", "relative_intensity": 38, "raman_active": false, "kinetic_energy": "O 81%"}, {"frequency_cm-1": 387, "symmetry": "B2u (∥ b)", "relative_intensity": 100, "raman_active": false, "kinetic_energy": "O 53%, Cr 42%", "motion": "stretches Cr–O"}, {"frequency_cm-1": 398, "symmetry": "B3g", "relative_intensity": null, "raman_active": true, "kinetic_energy": "O 100%"}, {"frequency_cm-1": 402, "symmetry": "B3u (∥ a)", "relative_intensity": 11, "raman_active": false, "kinetic_energy": "Cr 71%, O 21%"}, {"frequency_cm-1": 405, "symmetry": "B1g", "relative_intensity": null, "raman_active": true, "kinetic_energy": "O 99%"}, {"frequency_cm-1": 407, "symmetry": "B1u (∥ c)", "relative_intensity": 8, "raman_active": false, "kinetic_energy": "Cr 65%, O 25%"}, {"frequency_cm-1": 445, "symmetry": "B2u (∥ b)", "relative_intensity": 4, "raman_active": false, "kinetic_energy": "O 96%", "motion": "stretches Cr–O"}, {"frequency_cm-1": 454, "symmetry": "Ag", "relative_intensity": null, "raman_active": true, "kinetic_energy": "O 100%"}, {"frequency_cm-1": 495, "symmetry": "Ag", "relative_intensity": null, "raman_active": true, "kinetic_energy": "O 100%", "motion": "stretches Cr–O"}, {"frequency_cm-1": 506, "symmetry": "B2u (∥ b)", "relative_intensity": 24, "raman_active": false, "kinetic_energy": "O 97%", "motion": "stretches Ta–O"}, {"frequency_cm-1": 602, "symmetry": "Ag", "relative_intensity": null, "raman_active": true, "kinetic_energy": "O 100%", "motion": "stretches Ta–O"}, {"frequency_cm-1": 632, "symmetry": "B1u (∥ c)", "relative_intensity": 73, "raman_active": false, "kinetic_energy": "O 96%", "motion": "stretches Ta–O and Cr–O"}, {"frequency_cm-1": 634, "symmetry": "B3u (∥ a)", "relative_intensity": 73, "raman_active": false, "kinetic_energy": "O 96%", "motion": "stretches Ta–O and Cr–O"}, {"frequency_cm-1": 703, "symmetry": "B2g", "relative_intensity": null, "raman_active": true, "kinetic_energy": "O 100%", "motion": "stretches Ta–O and Cr–O"}, {"frequency_cm-1": 866, "symmetry": "Ag", "relative_intensity": null, "raman_active": true, "kinetic_energy": "O 100%", "motion": "stretches Ta–O and Cr–O"}]}, "ground_state": {"method": "r²SCAN+U", "program": "dft", "energy_above_hull_meV_per_atom": 0, "magnetic_order": "antiferromagnetic"}, "notes_on_the_results": {"notes": ["The Born charges, as means over directions and each element's atoms, are 2.48 for Sr, 3.40 for Cr, 6.67 for Ta and −2.50 for O. A line's dipole needn't follow from the mean Born charges, since their principal values run from −4.51 to −1.47 for O."]}, "run_times": {"this_property": ["r²SCAN+U finite-difference Γ-point phonons with their ground state (28 atoms, 24 k-points, spin-polarised): 10 min on 16 vCPUs (AMD EPYC).", "r²SCAN+U single point with Berry-phase polarisation, 27 runs (28 atoms, 36 k-points, spin-polarised): 12 to 35 s each on 16 vCPUs, summing to 11 min.", "HSE06 single point (28 atoms, 12 k-points, spin-polarised): 43 s on 16 vCPUs (AMD EPYC).", "HSE06 DFPT permittivity and Born charges with their ground state (28 atoms, 12 k-points, further k-points of its own for the field's response, spin-polarised): 8.0 min on 32 vCPUs (AMD EPYC).", "Together these used 10 vCPU-hours."]}}